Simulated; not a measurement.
{"formula": "La4FeSb2Se10", "space_group": "Pbcm", "property": "a calculation that gave no result", "of": "the paramagnet's gap, local moment and mass enhancement, from its frontier d bands alone", "method": {"name": "DMFT on the frontier bands, starting from the crystal as relaxed in r²SCAN+rVV10", "program": "Quantum ESPRESSO 7.5; our DFT code", "settings": {"bands": "r2scan", "kelvin": 600}, "in_general": "Dynamical mean-field theory, by quantum Monte Carlo without magnetic order, on only the r²SCAN d bands at the Fermi level, which must stand apart. U and J come from the constrained RPA, raised by 15% (PBEsol's by 30%) where only some d orbitals count. Only density–density terms are kept. Correlations between atoms, spin–orbit coupling and other bands, which may narrow a gap, are left out. Quantum ESPRESSO gives the bands, our DFT code U and J, w2dynamics the impurity's solution, and TRIQS the lattice sums. Our own scripts choose the bands, run the loop, fit the self-energy, and derive gaps, masses and γ."}, "notes": ["Its times may leave out other runs that it had begun."], "structure": {"cell": {"a": 15.621, "b": 7.931, "c": 13.853}, "sites": [["La", "4c", 0.1245, 0.25, 0], ["La", "4c", 0.6253, 0.25, 0], ["La", "4d", 0.1891, 0.6245, 0.25], ["La", "4d", 0.4348, 0.3699, 0.25], ["Fe", "4c", 0.3777, 0.25, 0], ["Sb", "4d", 0.0343, 0.9519, 0.25], ["Sb", "4d", 0.2841, 0.048, 0.25], ["Se", "4d", 0.1258, 0.2404, 0.25], ["Se", "4d", 0.3745, 0.7575, 0.25], ["Se", "8e", 0.045, 0.5806, 0.1016], ["Se", "8e", 0.2065, 0.5874, 0.602], ["Se", "8e", 0.2895, 0.077, 0.6023], ["Se", "8e", 0.4642, 0.0814, 0.1055]], "relaxed_in": "r²SCAN+rVV10", "starting_structure": "a measured one from the Crystallography Open Database"}, "notes_on_the_results": {"notes": ["In r²SCAN without spin, other bands cross Fe's d bands or pass the Fermi level beside them, and this tool doesn't disentangle bands, so neither some of the d orbitals nor all five can be treated alone."]}, "run_times": {"this_calculation": ["Quantum ESPRESSO, r²SCAN ground state and orbital-projected bands (68 atoms): 5.1 h on 32 vCPUs (Intel Xeon)."]}}